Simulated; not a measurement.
{"formula": "Tl2TiO3", "space_group": "Pnma", "property": "effective masses", "method": {"name": "r²SCAN without spin–orbit coupling or phonons, as the bare bands' conductivity masses, averaged over each edge's carriers at 300 K", "program": "The DFT code and BoltzTraP2 26.3.1", "known_error": "We have no test on bands as narrow as its holes', whose masses depend strongly on the functional, and whose real carriers often hop as small polarons, while in our tests the electrons' masses of 12 semiconductors were 8% off HSE06's."}, "notes": ["A carrier's mass is the harmonic mean over directions.", "The distance to the next band is the least at one k-point, among the states within 0.1 eV of the edge.", "Spin–orbit coupling on its heavy atoms can change the masses markedly.", "Coordinates of k are in the reciprocal axes of the conventional cell.", "The remaining notes are on the crystal's structure and ground state.", "The gap in r²SCAN is typically 20 to 30% too narrow, by our tests.", "With spin–orbit coupling a gap in r²SCAN is usually too narrow, so it needn't be nearer the real one than the gap without."], "structure": {"cell": {"a": 12.559, "b": 3.793, "c": 9.744}, "sites": [["Tl", "4c", 0.1019, 0.25, 0.1393], ["Tl", "4c", 0.1538, 0.25, 0.7628], ["Ti", "4c", 0.4037, 0.25, 0.9645], ["O", "4c", 0.0546, 0.25, 0.4617], ["O", "4c", 0.3036, 0.25, 0.0937], ["O", "4c", 0.3448, 0.25, 0.7938]], "relaxed_in": "r²SCAN", "starting_structure": "a calculated one from the Materials Project"}, "values": {"electron_mass_mₑ": 0.43, "electron_masses_by_direction_mₑ": {"along c": 0.3, "along a": 0.46, "along b": 0.71}, "electron_density_of_states_mass_mₑ": 0.45, "effective_density_of_conduction_states_at_300_K_per_cm3": 7.7e+18, "conduction_bottom_at": "Γ", "distance_to_the_next_conduction_band_eV": 0.68, "hole_mass_mₑ": 3.3, "hole_masses_by_direction_mₑ": {"along c": 2.4, "along a": 2.8, "along b": 8.1}, "hole_density_of_states_mass_mₑ": 8.6, "effective_density_of_valence_states_at_300_K_per_cm3": 6.3e+20, "valence_top_at": "near k = (0.06, 0.19, 0.17)", "distance_to_the_next_valence_band_eV": 0.0}, "ground_state": {"method": "r²SCAN", "program": "dft", "energy_above_hull_meV_per_atom": 0, "magnetic_order": "none"}, "run_times": {"this_property": ["r²SCAN single point with band energies, 6 runs (24 atoms, 20 k-points): from 16 s (bands at 36 k-points) to 41 s (bands at 320 k-points) on 16 vCPUs (AMD EPYC), summing to 3.2 min.", "r²SCAN single point with band energies (24 atoms, 20 k-points, bands at 1 k-point): 12 s on 4 vCPUs (AMD EPYC).", "BoltzTraP2, band interpolation and Boltzmann transport (24 atoms, 6 bands, 717 irreducible k-points): 15 s on 4 vCPUs (AMD EPYC).", "Together these used 53 vCPU-minutes."]}}